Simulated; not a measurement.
{"formula": "CsRb2Ag3P2", "space_group": "R-3m", "property": "spin–orbit splittings at the band edges", "method": {"name": "r²SCAN with spin–orbit coupling", "program": "dft", "known_error": "In our tests on 11 semiconductors with no atom heavier than tellurium, r²SCAN's split-off energies were typically 5% under the measured ones (in Carrier and Wei, arXiv:cond-mat/0403409), while its gaps are usually too narrow, and its spin splittings have had only one test against measurement (Sakano et al., arXiv:1205.3005)."}, "notes": ["The bands, and so the gap, were made self-consistent with spin–orbit coupling, with no atom moved.", "The crystal has an inversion, which with time reversal keeps every level twofold, so no band's spins are split.", "Coordinates of k are in the reciprocal axes of the conventional cell.", "The remaining notes are on the crystal's structure and ground state.", "The gap in r²SCAN+rVV10 is typically 20 to 30% too narrow, by our tests."], "values": {"r²SCAN_gap_without_the_coupling_eV": 1.54, "r²SCAN_gap_with_the_coupling_eV": 1.51, "valence_top_at": "zone-boundary point k = (0, 0, 1.5)", "conduction_bottom_at": "zone-boundary point k = (0, 0, 1.5)", "valence_spin_splitting_meV": 0, "valence_spin_splitting_coefficient_α_eV_Å": 0, "conduction_spin_splitting_meV": 0, "conduction_spin_splitting_coefficient_α_eV_Å": 0}, "structure": {"cell": {"a": 6.092, "c": 21.29}, "sites": [["Cs", "3a", 0, 0, 0], ["Rb", "6c", 0, 0, 0.4073], ["Ag", "9d", 0.5, 0, 0.5], ["P", "6c", 0, 0, 0.2467]], "relaxed_in": "r²SCAN+rVV10", "starting_structure": "a calculated one, made by putting other elements into a structure from the Materials Project or the Crystallography Open Database and relaxing it with the learned potential PET-OMat"}, "ground_state": {"method": "r²SCAN+rVV10", "program": "dft", "energy_above_hull_meV_per_atom": 0, "magnetic_order": "none"}, "notes_on_the_results": {"notes": ["Without the coupling, neither edge is a threefold level that lies clear of the other bands, so no split-off energy is given."]}, "run_times": {"this_property": ["r²SCAN single point, 2 runs (8 atoms): 5 s (50 k-points) and 7 s (196 k-points) on 4 vCPUs (Intel Xeon).", "r²SCAN single point with band energies, 2 runs (8 atoms, 50 k-points): 6 s (bands at 12 k-points) and 18 s (bands at 48 k-points) on 4 vCPUs (Intel Xeon).", "r²SCAN+SOC single point with band energies (8 atoms, 50 k-points, with a search for the band edges over many further k-points): 5 s on 16 vCPUs (AMD EPYC).", "Together these used 3.7 vCPU-minutes."]}}